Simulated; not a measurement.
{"formula": "Mn5VO12", "space_group": "C2/m", "property": "refractive index and optical absorption", "method": {"name": "r²SCAN+U+rVV10 by independent particles, moved to HSE06's gap, without excitons, local fields, phonons or spin–orbit coupling", "program": "dft", "known_error": "We have no test on magnets, and in our tests on 54 other crystals with direct gaps over 1.2 eV, it missed the refractive index measured below the gap by 3% on average."}, "notes": ["HSE06 can hold up moments and open a false gap in a compound that is really a metal, as many with one d electron or a mixed valence are.", "The onsets share the error of HSE06's gap. In our tests on 44 magnetic insulators of 3d metals, HSE06 missed the measured gap, mostly an edge of absorption, by 0.7 eV on average, and was usually too wide.", "Coordinates of k are in the reciprocal axes of the conventional cell.", "The remaining notes are on the crystal's structure and ground state.", "In our tests on oxides, the gap in r²SCAN with a U missed measured ones by 0.5 eV on average, and was about as often too wide as too narrow.", "r²SCAN+U+rVV10 can choose the wrong magnetic order, or give one to a crystal that really has none."], "caution": "Some of these results are doubtful; see the notes after them.", "structure": {"cell": {"a": 4.954, "b": 8.668, "c": 8.963, "beta": 79.86}, "sites": [["Mn", "2a", 0, 0, 0], ["Mn", "4g", 0, 0.3333, 0], ["Mn", "4h", 0, 0.1679, 0.5], ["V", "2d", 0, 0.5, 0.5], ["O", "4i", 0.2048, 0, 0.3938], ["O", "4i", 0.3679, 0, 0.8932], ["O", "8j", 0.2012, 0.3285, 0.3914], ["O", "8j", 0.1322, 0.1666, 0.1066]], "relaxed_in": "r²SCAN+U+rVV10 (U = 1.7 eV on Mn and 1 eV on V)", "starting_structure": "a calculated one from the Materials Project"}, "values": {"refractive_index_at_long_wavelengths": 2.44, "electronic_permittivity": 5.93, "refractive_index_at_589_nm": 2.58, "refractive_index_at_589_nm_by_polarisation": {"perpendicular to the ab plane": 2.15, "along a": 2.76, "along b": 2.77}, "birefringence_at_long_wavelengths": 0.526, "birefringence_at_589_nm": 0.611, "abbe_number": null, "onset_of_direct_absorption_at_1_per_μm_eV": 2.63, "onset_above_band_gap_eV": 0.18, "onset_of_direct_absorption_at_10_per_μm_eV": 3.81, "direct_absorption_at_589_nm_per_μm": 0, "efficiency_of_an_ideal_solar_cell_0.5_μm_thick_by_direct_absorption_percent": 8.2}, "ground_state": {"method": "r²SCAN+U+rVV10", "program": "dft", "energy_above_hull_meV_per_atom": 117, "magnetic_order": "ferromagnetic", "kind_of_order_is_decided_in_this_method": false}, "notes_on_the_results": {"notes": ["Every transition is moved up by 1.53 eV, which makes the least direct gap 2.63 eV, as in HSE06. The band gap in HSE06 is 2.45 eV, and without phonons nothing is absorbed between the two. The calculated cell is nearly 3 copies of a smaller one, whose bands it folds together, so the least direct gap here may be an indirect gap of that smaller cell.", "The transition across r²SCAN+U+rVV10's least direct gap, at a point near k = (0, 0.35, 0.5) in this cell's folded zone, is weak: its Kane energy 2|p|²/m is 0.01 eV, as a mean over polarisations. The first transition at that point whose mean Kane energy is 1 eV or more lies 2.30 eV higher.", "Some polarisation reaches 1 per μm at 2.63 eV, and at 3.22 eV all of them do, a spread of 0.59 eV. The first polarisation lies nearly perpendicular to the bc plane and the last at 33° from a, 40° apart. In between, the strongest absorption falls back to 1.7 per μm, at 2.94 eV.", "Up to 10 eV, the mean ε₂, smoothed by 0.1 eV, has peaks of 0.46 at 2.7 eV, 9.4 at 4.9 eV, 9.1 at 5.7 eV and 8.5 at 6.8 eV.", "The mean index rises by 0.1611 from 656 to 486 nm, for an Abbe number of 9.8, which doesn't count, since the crystal absorbs at or near those wavelengths.", "Sunlight (AM1.5G) offers 6.8 mA/cm² above the band gap of 2.45 eV, of which a film 500 nm thick on a mirror, with no reflection at its front, absorbs 4.2 by direct transitions. With only the radiative loss of a perfect absorber with that gap, a film's efficiency would be 8.2%. That is as uncertain as the absorption near the edge.", "The shift exceeds the gap that it corrects, so the strength of the absorption near the edge is uncertain. Where that absorption is strong, the index is uncertain too, even at long wavelengths. In a magnet one shift for all transitions is crude, and those within an ion's own shell, which colour many such crystals, are missing. Local fields would lower the index and the absorption most for light polarised perpendicular to its layers. In our tests on four layered semiconductors, that index less the one within the layers was 0.2 to 0.6 too high, so a large birefringence may be half the real one, and a small one many times too small or of the wrong sign.", "The remaining notes are on the crystal's structure and ground state.", "The magnetic order is undecided, since the lowest states are too close to rank with confidence."]}, "run_times": {"this_property": ["HSE06 single point with band energies (18 atoms, 60 k-points, bands at 10 k-points, spin-polarised): 75 s on 16 vCPUs (AMD EPYC).", "r²SCAN+U+rVV10 single point with independent-particle optics, 2 runs (18 atoms, 224 k-points, spin-polarised): 1.7 min (1 k-point for the optics, 53 empty bands) and 16 min (76 empty bands, k·p interpolation between the k-points) on 16 vCPUs (AMD EPYC).", "Together these used 5.1 vCPU-hours."]}}